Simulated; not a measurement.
{"formula": "Ag3Zn", "space_group": "P4/mmm", "property": "relaxed structure and formation energy", "method": {"name": "r²SCAN", "program": "dft", "known_error": "On alloys and other crystals with few anions or none in our tests, it missed measured formation enthalpies by 0.05 eV per atom and volumes by 1.5% on average. Its competing phases and elements may have used any of our builds. Put on one zero, their energies agreed within 0.13 meV per atom in nine of ten, but about one magnetic run in fifty ended in another state."}, "notes": ["A learned potential took the relaxation's first steps, and DFT finished it. No distortion of lower symmetry was looked for, except any that an order of spins or orbitals brings, so the crystal may be unstable against one.", "The hull is built from a list of measured and predicted phases of these elements, in the same method. Most of those were relaxed by a learned potential and then loosely by DFT, which in a few left the potential's cell as it was.", "In our tests the cohesive energies of 22 transition metals missed by 0.4 eV per atom on average, and a compound carries its elements' errors in proportion.", "The states at the Fermi level are averaged over about 0.1 eV.", "A label such as Ag1 counts that element's sites, in the structure's order.", "The formation energy is relative to fcc Ag and hcp Zn."], "structure": {"cell": {"a": 2.917, "c": 7.715}, "sites": [["Ag", "1a", 0, 0, 0], ["Ag", "2h", 0.5, 0.5, 0.2657], ["Zn", "1b", 0, 0, 0.5]], "relaxed_in": "r²SCAN", "before_relaxation": {"source": "a calculated one from the Alexandria database", "space_group": "P4/mmm", "cell": {"a": 2.993, "c": 7.607}, "sites": [["Ag", "1a", 0, 0, 0], ["Ag", "2h", 0.5, 0.5, 0.267], ["Zn", "1b", 0, 0, 0.5]]}}, "values": {"formation_energy_eV_per_atom": -0.017, "energy_above_hull_meV_per_atom": 11, "cohesive_energy_eV_per_atom": 2.54, "band_gap_eV": 0.0, "states_at_fermi_level_per_eV_per_atom": 0.27, "unenhanced_sommerfeld_coefficient_mJ_per_K2_per_mol_of_atoms": 0.63, "density_g_per_cm3": 9.84, "volume_Å3_per_atom": 16.41, "magnetic_order": "none", "dimensions_of_bonding": 3, "is_polar": false, "nearest_neighbours_Å": {"Ag–Zn": 2.74, "Ag–Ag": 2.91}, "neighbours": {"Ag1": "12 Ag (8 at 2.91 and 4 at 2.92 Å) [cuboctahedron]", "Ag2": "4 Zn at 2.74 Å and 8 Ag (4 at 2.91 and 4 at 2.92 Å) [cuboctahedron]", "Zn": "8 Ag at 2.74 Å and 4 Zn at 2.92 Å [cuboctahedron]"}, "lowest_mixture_of_other_formulas": [{"formula": "Ag2Zn", "space_group": "P-62m", "share_of_atoms": 0.75, "formation_energy_eV_per_atom": -0.038, "structure_is_from": "Alexandria"}, {"formula": "Ag", "share_of_atoms": 0.25}], "energy_above_that_mixture_meV_per_atom": 11}, "notes_on_the_results": {"notes": ["Another structure of this formula, one from the Materials Project in space group Pm-3m, lies 3 meV per atom above the crystal, which counts as a tie, and has nearly the same volume.", "No lower state came from starting with parallel spins."]}, "run_times": {"relaxation_and_ground_state": ["The learned potential PET-MAD, first guess at the structure, which DFT may not use (4 atoms): 15 s on 4 vCPUs (AMD EPYC).", "r²SCAN single point, 4 runs (4 atoms): from 5 s (128 k-points, spin-polarised) to 12 s (486 k-points, spin-polarised, light settings) on 4 vCPUs (Intel Xeon), summing to 31 s.", "r²SCAN relaxation (4 atoms, 588 k-points, 9 steps): 15 s on 4 vCPUs (Intel Xeon).", "r²SCAN relaxation (4 atoms, 3,072 k-points, 6 steps): 18 s on 16 vCPUs (Intel Xeon).", "r²SCAN single point with band energies (4 atoms, 726 k-points, bands at 286 k-points): 9 s on 4 vCPUs (Intel Xeon).", "Together these used 9.5 vCPU-minutes."]}}